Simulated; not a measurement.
{"formula": "Sc5Ge2.25Ga0.75", "space_group": "P6_3/mcm", "property": "random alloy", "of": {"alloy": "Sc5(Ge1-xGax)3", "x": 0.25}, "method": {"name": "r²SCAN on a special quasirandom cell of 64 atoms, at 0 K and without the entropy of mixing", "program": "The DFT code, and icet 4.0 for the arrangement", "known_error": "We have no test on such alloys, and in our tests on eight alloys of two metals, the mixing energy missed the measured or fitted one by 17 meV per atom on average, and by 48 in Cu–Au."}, "notes": ["Neither end member was found to have moments, and the cell was calculated without spin.", "The formation energy is relative to hcp Sc (ferromagnetic in r²SCAN, unlike the real metal; the moments lower that metal by about 40 meV per Sc atom), α-Ga and diamond Ge."], "values": {"mixing_energy_meV_per_atom": -7.7, "interaction_parameter_eV_per_shared_site": -0.11, "formation_energy_eV_per_atom": -0.844, "density_g_per_cm3": 4.5, "volume_Å3_per_atom": 20.34, "volume_above_vegards_law_percent": 0.0}, "structure": {"cell": {"a": 7.947, "c": 5.949}, "sites": [["Sc", "4d", "1/3", "2/3", 0], ["Sc", "6g", 0.2403, 0, 0.25], [{"Ge": 0.75, "Ga": 0.25}, "6g", 0.6049, 0, 0.25]], "relaxed_in": "r²SCAN", "starting_structure": "one between the relaxed Sc5Ge3 and Sc5Ga3, both begun in the structure of Sc5Ge3, which is a calculated one from the Materials Project"}, "ground_state": {"method": "r²SCAN", "program": "dft", "energy_above_hull_meV_per_atom": 0}, "notes_on_the_results": {"notes": ["By a learned potential, Sc5Ga3 would distort in this structure and gain 10 meV per atom. Its energy and volume leave that out, while the alloy's cell was free to distort, so the mixing energy may be too low, and the departure from Vegard's law may be the distortion's.", "Among measured and predicted phases the hull is of Sc5Ge3 (P6_3/mcm) and Sc10Ga3Ge3 (P-62m), and lies 5 meV per atom below the end members in this structure, from which the mixing energy is taken. The alloy lies below that hull.", "The mixing energy takes the end members on the cell's own k-points, and would be −7.7 meV per atom with them on their usual meshes. In our tests on small cells of metals, the k-points left errors of up to 4 meV per atom in the mixing energy.", "The structure is the supercell's average, in Sc5Ge3's symmetry, and the atoms lie up to 0.05 Å from its sites. A learned potential took the relaxation's first steps, and DFT finished it."]}, "run_times": {"this_property": ["r²SCAN single point, 8 runs (16 atoms): from 24 s (6×6×6 k-mesh, light settings) to 61 s (150 k-points, spin-polarised, light settings) on 4 vCPUs, summing to 5.3 min.", "r²SCAN single point, 4 runs: from 6 s (16 atoms, 150 k-points, light settings) to 38 s (32 atoms, 108 k-points, spin-polarised, light settings) on 16 vCPUs, summing to 79 s.", "r²SCAN single point (16 atoms, 150 k-points, spin-polarised, light settings): 3 s on one H100 GPU.", "r²SCAN relaxation (16 atoms, 175 k-points, 5 steps): 30 s on 4 vCPUs (Intel Xeon Platinum 8259CL).", "r²SCAN single point with band energies (16 atoms, 175 k-points, bands at 92 k-points): 54 s on 4 vCPUs (Intel Xeon Platinum 8259CL).", "The learned potential PET-MAD, first guess at the structure, which DFT may not use (16 atoms): 9 s on 4 vCPUs (AMD EPYC).", "r²SCAN single point, 9 runs (16 atoms): from 26 s (150 k-points, light settings) to 94 s (150 k-points, spin-polarised, light settings) on 4 vCPUs (Intel Xeon), summing to 8.2 min.", "r²SCAN single point, 12 runs: from 24 s (16 atoms, 150 k-points, spin-polarised, light settings) to 5.5 min (64 atoms, 84 k-points) on 16 vCPUs, summing to 18 min.", "r²SCAN relaxation, 3 runs: from 27 s (16 atoms, 150 k-points, spin-polarised, 5 steps) to 5.3 min (64 atoms, 40 k-points, 4 steps) on 16 vCPUs (Intel Xeon), summing to 6.5 min.", "r²SCAN single point with band energies (16 atoms, 175 k-points, bands at 78 k-points): 18 s on 16 vCPUs (Intel Xeon).", "The learned potential PET-MAD, relaxations of the shaken end members, with the choice of their supercell (64 atoms): 54 s on 4 vCPUs (AMD EPYC).", "icet and the learned potential PET-MAD, search for a special quasirandom structure, and its relaxation to start DFT from (64 atoms): 28 s on 4 vCPUs (AMD EPYC).", "Together these used 8.0 vCPU-hours and 3 s of an H100.", "Its runs, timed or not, include those on its pure end members."]}}